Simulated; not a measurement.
{"capacitor": "A film of wurtzite Al₀.₇₅Sc₀.₂₅N (0001), 8 cation planes thick, at the polar bulk's lattice, between Ti-ended TiB₂(0001) electrodes", "model": "It's a periodic stack at 0 K, which starts as one domain with abrupt, coherent interfaces, though the search may move their outermost anions. One slab of the electrode joins the film's top to the next image's bottom, which shorts the capacitor. The cell's area is 35.9 Å², each plane has 4 of the film's cations, and the electrodes are strained onto it. The alloy is one ordered arrangement, with the same composition in every layer, and its rarer cations in zigzag chains of neighbours across the film, so its gap can differ from a random alloy's. Unless a change is named, the film starts stoichiometric, in whole bilayers. Polarisation is counted from the flat, layered form's, so it points to the metal-polar face.", "method": "Plane-wave PAW DFT in VASP 6.6.1 at 520 eV, with 4 irreducible k-points, Gaussian smearing of 0.15 eV and no spin. For each face the learned potential PET-MAD proposed structures, from a basin-hopping search of the registry and the outermost atoms' places, at one orientation of the electrode. Where it found several low ones, they were ranked by three DFT steps each, in a film of 6 cation planes whose middle was held as in the bulk. The whole stack's atoms and its third cell vector were then relaxed in r²SCAN+rVV10, with PET-MAD proposing the steps. Every other method is a single point on that structure. A barrier is the distance from the Fermi level to the film's band edge, extrapolated to its outermost cations along the straight line of the electrostatic potential at its middle's atoms, whose slope is the field. In a polar (001) fluorite that line is fitted with a tail from each face, which falls to 31% a plane, so its field is the one that the middle would have without the faces' distortions. r²SCAN+rVV10's edges are those of a crystal that repeats the film's middle, on a Γ-centred mesh and without spin–orbit coupling. Each other method's edges are those, moved by its difference from r²SCAN+rVV10 in the bulk. r²SCAN+rVV10, PBEsol, LDA and RPBE, whose gaps are too small, are each self-consistent in the whole stack, as is TASK, whose gap is wider. The values with HSE06's edges keep r²SCAN+rVV10's potential and Fermi level in the stack. The polarisation is the Berry phase of the crystal that repeats the middle, and the displacement field adds the electrons' response to the film's field, by PBEsol's optical permittivity. A layer's offset is null where it lacks a fifth or more of the bulk's anions. A contact is a pair within 1.2 times the sum of its covalent radii, and isn't a bond where anions lie between two metals.", "known_errors": "These ideal interfaces miss our marks against measured ones, which are rough, oxidised and full of defects. Our 52 barriers with HSE06's edges are a mean of 0.6 eV (28%) off, counting three that we couldn't calculate as wholly wrong, and their changes between electrodes 0.47 eV (94%), with 71% of signs right. In GaN the Fermi level always came out too near the valence band, by up to 1.2 eV. In our own tests, HSE06 in the whole stack differed from its edges alone by a mean of 0.15 eV, and by up to 0.7 (25%). An electrode twice as thick moved two stacks' barriers by up to 0.07 eV (3%), and Quantum ESPRESSO matched VASP's PBEsol barriers to a mean of 0.01 eV (under 1%). The barriers' changes on switching also miss our mark. Eight are a mean of 0.7 eV (130%) from measured ones, which is worse than guessing no change. SrRuO₃'s screening length on BaTiO₃ is 2.1 and 3.4 times two measured ones. An electrode twice as thick moved two stacks' changes by 0.05 eV (14 and 10%). Faces of nearly the same energy can have very different barriers, and the search can miss a lower one. Between HfO₂, Hf₀.₅Zr₀.₅O₂ and ZrO₂ on one electrode, beyond the usual shift between those films, 30% of the barriers differed by over 0.25 eV (14% of their mean), and the worst by 2.5 eV, which can reverse the change on switching. So such a difference may come from the face that was found, and not from the film or electrode.", "numerical_checks": "The relaxation took 4 DFT points, and left a largest force of 0.030 eV/Å. A single point with spin ended with moments of up to 0.21 µB, on Ti, and an energy 0.054 eV a cell lower. A finer k-mesh moves PBEsol's barriers by up to 0.009 eV (0.3% of its gap), and the voltage across the film from 0.382 to 0.372 V (by 3%). Spin moves r²SCAN+rVV10's barriers by up to 0.021 eV (0.5% of its gap), and the voltage across the film from 0.470 to 0.444 V (by 6%).", "doubts": ["The electrode is strained by up to 6.8%."], "the_film's_bulk": {"lattice": "stress-free", "atoms_in_its_cell": 16, "that_cell's_r²SCAN+rVV10_edges_A": [6.427, 6.459, 4.997], "angles_deg": [90.0, 90.0, 120.2], "gaps_eV": {"r²SCAN+rVV10": 4.12, "PBEsol": 3.58, "LDA": 3.53, "RPBE": 3.74, "TASK": 4.78, "HSE06": 5.05}, "the_polar_phase's_r²SCAN+rVV10_polarisation_across_the_film_uC_per_cm2": 117.3, "its_PBEsol_optical_permittivity": 5.38}, "the_electrodes": {"crystal": "AlB₂-type TiB₂", "face": "Ti-ended TiB₂(0001)", "r²SCAN+rVV10_bulk_a_b_c_A": [3.023, 3.023, 3.215], "principal_strains_to_fit_the_film_percent": [6.8, 6.1], "atomic_planes": 7, "atoms_in_its_first_plane": {"Ti": 4}}, "on_switching": {"about": "The downward state is the upward one inverted. Each polarity has its own lowest interfaces, so these include any change in their bonding or registry, which a real electrode may not follow. The effective screening length is ε₀ times the barrier's change over the displacement field's, and is negative where that bonding outweighs the imperfect screening.", "either_electrode": {"electron_barrier_with_the_polarisation_pointing_away_less_towards_it_eV": {"r²SCAN+rVV10": -0.47, "PBEsol": -0.38, "LDA": -0.36, "RPBE": -0.41, "TASK": -0.55, "the_methods_agree_in_sign": "yes", "PBEsol_on_a_finer_k-mesh": -0.37, "r²SCAN+rVV10_with_spin": -0.44}, "r²SCAN+rVV10_effective_screening_length_A": -0.017}}, "polarised_upwards": {"outcome": "It stays polar, with 102% of the bulk's polarisation across its middle.", "between_the_outermost_cation_planes_A": 17.51, "barriers_at_the_bottom_and_top_eV": {"HSE06's edges on r²SCAN+rVV10's line-up": {"for_electrons": [1.52, 1.99], "for_holes": [3.6, 3.13]}, "r²SCAN+rVV10": {"for_electrons": [1.18, 1.65], "for_holes": [3.01, 2.54]}, "PBEsol": {"for_electrons": [1.0, 1.38], "for_holes": [2.65, 2.27]}, "LDA": {"for_electrons": [0.96, 1.32], "for_holes": [2.64, 2.28]}, "RPBE": {"for_electrons": [1.08, 1.49], "for_holes": [2.72, 2.32]}, "TASK": {"for_electrons": [1.42, 1.97], "for_holes": [3.43, 2.88]}, "PBEsol_on_a_finer_k-mesh": {"for_electrons": [1.0, 1.37], "for_holes": [2.65, 2.28]}, "r²SCAN+rVV10_with_spin": {"for_electrons": [1.21, 1.65], "for_holes": [2.98, 2.54]}}, "upward_field_in_the_film_MV_per_cm": {"r²SCAN+rVV10": 2.7, "PBEsol": 2.2, "LDA": 2.0, "RPBE": 2.3, "TASK": 3.1}, "r²SCAN+rVV10_in_the_middle": {"upward_polarisation_of_its_structure_at_no_field_uC_per_cm2": 119.4, "upward_displacement_field_uC_per_cm2": 120.7, "strain_across_the_film_percent": 0.2}, "r²SCAN+rVV10_cation_planes_from_the_bottom": {"height_A": [0.0, 2.52, 5.02, 7.52, 10.02, 12.53, 15.04, 17.51], "cations'_offset_above_their_layer's_anions_A": [0.56, 0.56, 0.56, 0.56, 0.56, 0.56, 0.56, 0.53], "that_offset_in_the_bulk_A": [0.55, 0.55, 0.55, 0.55, 0.55, 0.55, 0.55, 0.55], "states_at_the_Fermi_level_per_eV_and_cation": [0.085, 0.0058, 0.0012, 0.00015, 0.0002, 0.0011, 0.0073, 0.034], "cations'_mean_Bader_charge_e": [2.24, 2.26, 2.26, 2.26, 2.26, 2.26, 2.26, 1.51]}, "r²SCAN+rVV10_interfaces": {"bottom": {"outermost_cations_to_the_electrode's_first_plane_A": 2.55, "that_plane's_buckling_A": 0.03, "outermost_non-metals'_heights_beyond_those_cations_A": {"N": [0.5, 0.55, 0.59, 0.59]}, "contacts_from_the_film_to_the_electrode": [{"pair": "N–Ti", "per_nm2": 11.1, "shortest_and_mean_A": [1.97, 1.99]}, {"pair": "Sc–Ti", "per_nm2": 8.4, "shortest_and_mean_A": [3.11, 3.12]}, {"pair": "Al–Ti", "per_nm2": 25.1, "shortest_and_mean_A": [3.15, 3.16]}], "Bader_charge_of_the_electrode's_nearer_half_e_per_nm2": 4.71, "outermost_non-metals'_mean_Bader_charges_e": {"N": -2.15}, "search": "PET-MAD relaxed 192 structures, and DFT tried 2. In J/m² over the chosen one they had 0.00, 0.09 in r²SCAN+rVV10, roughly, and 0.00, 0.14 on PET-MAD."}, "top": {"outermost_cations_to_the_electrode's_first_plane_A": 2.22, "that_plane's_buckling_A": 0.06, "outermost_non-metals'_heights_beyond_those_cations_A": {"N": [-0.59, -0.59, -0.59, -0.38]}, "contacts_from_the_film_to_the_electrode": [{"pair": "N–Ti", "per_nm2": 2.8, "shortest_and_mean_A": [2.56, 2.56]}, {"pair": "Al–Ti", "per_nm2": 25.1, "shortest_and_mean_A": [2.82, 2.85]}, {"pair": "Sc–Ti", "per_nm2": 8.4, "shortest_and_mean_A": [3.04, 3.05]}], "Bader_charge_of_the_electrode's_nearer_half_e_per_nm2": 3.1, "outermost_non-metals'_mean_Bader_charges_e": {"N": -2.29}, "search": "Of 192 structures relaxed on PET-MAD, no other was distinct and low enough to try in DFT."}}, "r²SCAN+rVV10_structure": {"formula": "Sc8N32Al24Ti16B24", "cell_A": [[6.427, 0.0, 0.0], [-3.246, 5.584, 0.0], [-0.015, 1.864, 31.522]], "only_these_atoms_are_printed": "those from 0.7 Å inside the outermost cations' planes to 3.7 Å outside", "atoms_x_y_z_A": "Ti -0.02 3.73 -2.56; Ti 4.86 0.91 -2.55; Ti 3.20 3.77 -2.55; Ti 1.56 0.91 -2.52; N 4.70 1.00 -0.59; N 3.20 3.59 -0.59; N -0.03 3.72 -0.55; N 1.70 0.98 -0.50; Sc 3.15 5.56 -0.01; Al -0.02 5.58 0.00; Al 1.60 2.80 0.00; Al 4.79 2.78 0.01; N 1.60 2.96 16.92; N -1.61 2.80 16.93; N 0.12 5.51 16.93; N 3.09 5.53 17.14; Sc 1.66 0.97 17.34; Al -0.01 3.73 17.55; Al 4.80 0.96 17.58; Al 3.21 3.70 17.58; Ti 3.16 5.58 19.70; Ti -1.62 2.79 19.73; Ti 1.59 2.82 19.75; Ti -0.01 5.58 19.75; B 1.60 0.93 21.21"}}, "run_times": ["r²SCAN+rVV10 relaxation of the film's bulk crystal in VASP (16 atoms): 2,029 s on 32 vCPUs (AMD EPYC).", "r²SCAN+rVV10, PBEsol, LDA, RPBE, TASK band edges of the film's bulk crystal in VASP (16 atoms): 119 s on 32 vCPUs (AMD EPYC).", "HSE06 band edges of the film's bulk crystal in VASP (16 atoms): 1,373 s on 32 vCPUs (AMD EPYC).", "r²SCAN+rVV10 Berry phases and PBEsol optical permittivity of the film's bulk crystal in VASP (16 atoms): 1,141 s on 32 vCPUs (AMD EPYC).", "r²SCAN+rVV10 relaxation of an electrode's bulk crystal in VASP (3 atoms): 195 s on 16 vCPUs (AMD EPYC).", "search for an interface's structure with the learned potential PET-MAD, 2 runs (72 atoms): 238 to 268 s each on 32 vCPUs (Intel Xeon).", "first relaxation of a capacitor with the learned potential PET-MAD, 3 runs (88 to 104 atoms): 13 to 19 s each on 8 vCPUs (AMD EPYC).", "r²SCAN+rVV10 relaxation of a capacitor in VASP, with steps from PET-MAD, 3 runs (88 to 104 atoms): 866 to 1,184 s each on 32 vCPUs (AMD EPYC, Intel Xeon).", "r²SCAN+rVV10 single point of a capacitor in VASP, with Bader charges by critic2 (104 atoms): 634 s on 32 vCPUs (AMD EPYC).", "PBEsol, LDA, RPBE single points of a capacitor in VASP (104 atoms): 1,096 s on 32 vCPUs (AMD EPYC).", "PBEsol single point of a capacitor in VASP (104 atoms): 596 s on 32 vCPUs (AMD EPYC).", "r²SCAN+rVV10 single point of a capacitor with spin in VASP (104 atoms): 1,234 s on 32 vCPUs (AMD EPYC).", "TASK single point of a capacitor in VASP (104 atoms): 550 s on 32 vCPUs (Intel Xeon).", "r²SCAN+rVV10 band edges and Berry phase of a crystal that repeats the film's middle in VASP (16 atoms): 259 s on 32 vCPUs (AMD EPYC)."]}